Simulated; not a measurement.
{"formula": "Mn2IrPt9", "space_group": "P4/mmm", "property": "magnetic moments under pressure", "method": {"name": "r²SCAN, from cells of slightly less and more volume with the shape and atoms relaxed, at 0 K", "program": "dft", "known_error": "In our tests of r²SCAN on three strongly magnetic metals, the net moment's fall with pressure was within 12% of the measured one in two of them, but three times too small in YFe₂, and in 29 crystals whose d ln m/d ln V was 1 or more, another meta-GGA found no magnetic order in half, and typically differed by a factor of two in the rest."}, "notes": ["The values leave out spin–orbit coupling.", "The remaining notes are on the crystal's structure and ground state.", "The magnetic orders were compared without spin–orbit coupling, which is strong on Ir, and can change which is lowest.", "r²SCAN can give a metal moments that are too large, or that the real one lacks, and can choose the wrong order."], "values": {"log_moment_slope_with_log_volume": 0.52, "hydrostatic_bulk_modulus_GPa": 244}, "structure": {"cell": {"a": 3.91, "c": 11.782}, "sites": [["Mn", "2g", 0, 0, 0.3338], ["Ir", "1a", 0, 0, 0], ["Pt", "1c", 0.5, 0.5, 0], ["Pt", "2e", 0, 0.5, 0.5], ["Pt", "2h", 0.5, 0.5, 0.3346], ["Pt", "4i", 0, 0.5, 0.1677]], "relaxed_in": "r²SCAN", "starting_structure": "a calculated one from the Alexandria database"}, "ground_state": {"method": "r²SCAN", "program": "dft", "energy_above_hull_meV_per_atom": 47, "magnetic_order": "antiferromagnetic"}, "notes_on_the_results": {"notes": ["With 2% less and more volume (steps of 0.02 in ln V), and the shape and atoms relaxed, in the same magnetic order, the pressure changes by +5.14 and −4.62 GPa, which is a bulk modulus of 244 GPa. Each 1% of volume changes a by 0.33% and c by 0.34%.", "The integral of the spin density's size, which is 0.86 μB per atom, changes by −1.04% when squeezed and by +1.05% when stretched, so d ln m/d ln V is 0.52."]}, "run_times": {"this_property": ["r²SCAN relaxation in a fixed cell, 5 runs (24 atoms, 324 k-points, spin-polarised): from 39 s (3 steps) to 3.1 min (4 steps) on 16 vCPUs, summing to 9.0 min."]}}